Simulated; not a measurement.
{"formula": "TiPd6Al5", "space_group": "Immm", "property": "Bader charges", "method": {"name": "r²SCAN, with Bader's analysis of the density", "program": "our DFT code", "known_error": "In our tests on over 100 crystals, our DFT code's and VASP's mean charges of an element differed by 0.01 e in the median, and by about 0.3 e at most, in perchlorates, where our DFT code's match a calculation with all the electrons."}, "notes": ["Sites are numbered by element in the order of the structure's list, and are given only where an element's atoms differ by 0.05 e or more.", "A Bader charge is not an oxidation state: in a salt it's usually smaller, and in an alloy it also counts how the atoms share the space.", "Our own script averages the atoms' charges, and gives any maximum of the density on a bond between two like atoms of a non-metal or metalloid to those atoms.", "Electrons between the atoms, as in an electride, count as an atom's unless the density has a maximum there."], "values": {"mean_charges_e": {"Ti": 1.53, "Pd": -1.69, "Al": 1.73}, "charges_of_unlike_sites_e": {"Al1": 1.66, "Al2": 1.79, "Al3": 1.7}, "mean_basin_volumes_Å3": {"Ti": 9.4, "Pd": 21.5, "Al": 7.1}}, "structure": {"cell": {"a": 4.343, "b": 6.14, "c": 13.033}, "sites": [["Ti", "2a", 0, 0, 0], ["Pd", "4h", 0, 0.2489, 0.5], ["Pd", "8l", 0, 0.2519, 0.1676], ["Al", "2d", 0.5, 0, 0.5], ["Al", "4i", 0, 0, 0.3332], ["Al", "4j", 0.5, 0, 0.1652]], "relaxed_in": "r²SCAN", "starting_structure": "a calculated one from the Alexandria database"}, "ground_state": {"method": "r²SCAN", "program": "our DFT code", "energy_above_hull_meV_per_atom": 44, "magnetic_order": "none"}, "run_times": {"this_property": ["Our DFT code, r²SCAN single point with Bader charges (12 atoms, 540 k-points): 14 s on 16 vCPUs (AMD EPYC)."]}}